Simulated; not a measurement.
{"formula": "CaCO3", "space_group": "P-1", "property": "spin–orbit splittings at the band edges", "method": {"name": "r²SCAN with spin–orbit coupling", "program": "dft", "known_error": "In our tests on 11 semiconductors with no atom heavier than tellurium, r²SCAN's split-off energies were typically 5% under the measured ones (in Carrier and Wei, arXiv:cond-mat/0403409), while its gaps are usually too narrow, and its spin splittings have had only one test against measurement (Sakano et al., arXiv:1205.3005)."}, "notes": ["The bands, and so the gap, were made self-consistent with spin–orbit coupling, with no atom moved.", "The crystal has an inversion, which with time reversal keeps every level twofold, so no band's spins are split.", "Coordinates of k are in the reciprocal axes of the conventional cell.", "The remaining notes are on the crystal's structure and ground state.", "The gap in r²SCAN is typically 20 to 30% too narrow, by our tests."], "values": {"r²SCAN_gap_without_the_coupling_eV": 5.49, "r²SCAN_gap_with_the_coupling_eV": 5.49, "valence_top_at": "zone-boundary point k = (0.5, 0, −0.5)", "conduction_bottom_at": "near k = (0.13, 0.1, −0.45)", "valence_spin_splitting_meV": 0, "valence_spin_splitting_coefficient_α_eV_Å": 0, "conduction_spin_splitting_meV": 0, "conduction_spin_splitting_coefficient_α_eV_Å": 0}, "structure": {"cell": {"a": 3.839, "b": 5.014, "c": 6.529, "alpha": 95.64, "beta": 106.41, "gamma": 90.35}, "sites": [["Ca", "2i", 0.1019, 0.3149, 0.2566], ["C", "2i", 0.4937, 0.1978, 0.7488], ["O", "2i", 0.2031, 0.7336, 0.1099], ["O", "2i", 0.3176, 0.3825, 0.6414], ["O", "2i", 0.3808, 0.9532, 0.7096]], "relaxed_in": "r²SCAN", "starting_structure": "a calculated one from the Materials Project"}, "ground_state": {"method": "r²SCAN", "program": "dft", "energy_above_hull_meV_per_atom": 7, "magnetic_order": "none"}, "notes_on_the_results": {"notes": ["Without the coupling, neither edge is a threefold level that lies clear of the other bands, so no split-off energy is given.", "The remaining notes are on the crystal's structure and ground state.", "The crystal lies 7 meV per atom above another structure of this formula, a measured one (COD 9000965) in space group R-3c."]}, "run_times": {"this_property": ["r²SCAN+SOC single point with band energies (10 atoms, 84 k-points, with a search for the band edges): 91 s on 16 vCPUs (Intel Xeon)."]}}